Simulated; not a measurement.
{"formula": "BaLaCo2O6", "space_group": "P4/mmm", "property": "vacancy", "of": {"defect": "Ba vacancy", "charge": 0}, "method": {"name": "r²SCAN+U (U = 2.3 eV on Co) supercell, relaxed in a fixed cell", "program": "dft", "known_error": ""}, "notes": ["It is in an antiferromagnetic supercell of 80 atoms that repeats every 11.0 Å.", "No start put an electron or a hole on a chosen atom, so a lower state in which one is trapped may have been missed.", "In the compound the chemical potential of Ba is at most its element's, and wherever it is lower, the vacancy costs less by as much.", "The remaining notes are on the crystal's structure and ground state.", "r²SCAN+U can choose the wrong magnetic order, or give one to a crystal that really has none."], "caution": "Some of these results are doubtful; see the notes after them.", "values": {"formation_energy_with_its_atom_put_in_its_element_eV": 8.63, "the_same_with_no_atom_moved_eV": 9.43, "element_as": "bcc Ba (space group Im-3m)", "change_of_net_moment_muB": 0.0}, "structure": {"cell": {"a": 3.953, "c": 7.661}, "sites": [["Ba", "1a", 0, 0, 0], ["La", "1b", 0, 0, 0.5], ["Co", "2h", 0.5, 0.5, 0.2509], ["O", "1c", 0.5, 0.5, 0], ["O", "1d", 0.5, 0.5, 0.5], ["O", "4i", 0, 0.5, 0.269]], "relaxed_in": "r²SCAN+U (U = 2.3 eV on Co)", "starting_structure": "a calculated one from the Materials Project"}, "ground_state": {"method": "r²SCAN+U", "program": "dft", "energy_above_hull_meV_per_atom": 69, "magnetic_order": "antiferromagnetic"}, "notes_on_the_results": {"notes": ["Relaxing moves the nearest atoms: 12 O by 0.06 Å outwards on average.", "A learned potential (PET-OMat) finds the crystal itself ready to distort, which may be its own error, so DFT started from the undistorted crystal. Other minima weren't looked for, and one may be lower.", "The remaining notes are on the crystal's structure and ground state.", "Learned potentials relaxed some other structures of this formula and put them higher, and DFT didn't calculate them, so one may still be lower.", "The crystal comes out as a metal with its U, which suits insulators: a U favours moments, and an order of charges or orbitals that would open a gap can be missed."]}, "run_times": {"this_property": ["The learned potential PET-OMat, relaxations of a supercell with a vacancy (79 atoms, 1 defect position): 48 s on 16 vCPUs (AMD EPYC).", "r²SCAN+U relaxation in a fixed cell, 2 runs (16 k-points, spin-polarised): 1.8 min (80 atoms, 5 steps) and 2.1 min (79 atoms, 8 steps) on 16 vCPUs (AMD EPYC).", "r²SCAN+U single point, 3 runs (spin-polarised): from 19 s (10 atoms, 1,152 k-points) to 5.0 min (79 atoms, 144 k-points) on 16 vCPUs (AMD EPYC), summing to 6.5 min.", "r²SCAN+U single point (10 atoms, 128 k-points, spin-polarised): 14 s on 4 vCPUs (AMD EPYC).", "Together these used 3.0 vCPU-hours.", "Its runs, timed or not, include those on the perfect crystal, but not any shared ones behind its element's energy."]}}